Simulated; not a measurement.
{"guest": "B", "face": "NiAl(100)", "about": "B on the face and between the atoms under it. That bears on whether it gathers at the face of a growing film of NiAl, or is buried in it. The face was cut from the crystal with a = 2.88 Å, with Al outermost.", "coverage": "1 B atom in the cell, or 1.5 on each nm²", "method": "Plane-wave PAW DFT in VASP 6.6.1, with its usual datasets at 450 eV. rev-vdW-DF2 made the structures, from the proposals of the learned potential PET-MAD. RPBE, BEEF-vdW and r²SCAN+rVV10 are single points on those, with all lengths scaled to each one's own lattice. The face is an ideal one, in a small cell with no other defect, and energies are electronic unless they say otherwise. The slab is Al40Ni32, 11.5 Å thick with its lowest 24 atoms held, in a cell of 0.66 nm² by 25 Å. Its k-mesh is 3×3 for structures and 4×4 shifted for energies, which are extrapolated from a Gaussian smearing of 0.2 eV, and have a dipole correction. The slab's runs have no spin, and each state was tested for a magnet from one start in rev-vdW-DF2. Against rev-vdW-DF2's, lengths are +1.3% in RPBE, +0.7% in BEEF-vdW, -0.7% in r²SCAN+rVV10. A depth is measured from the surface that a ball of radius 4 Å traces as it rolls over the film's nuclei. An atom is on the face where that is negative, shallow down to 2.15 Å, and deep from there to 4.3 Å.", "search": "PET-MAD relaxed 50 starts of the atom, on the face and under it, and found 6 minima that leave the other atoms on their sites. DFT relaxed the lowest few of each zone, and also started in up to three shallow holes where PET-MAD has no minimum. A zone's state is the lowest that ended there. Any structure in which whole planes of the film had slid was set aside, even if lower, since these values are for the unfaulted film. PET-MAD then tried 96 bands between near minima, and 48 pushes of the atom. A top is the highest saddle that DFT converged on the lowest route that was found between two states, and was followed down on both sides. A route may begin at any site on the face whose depth is less than −0.8 Å, since moves along the face are taken to be easier. A lower state or route may exist, and a hop this near the face needn't have the bulk's barrier. Last, as a test, each buried state with a film atom over 0.6 Å off its clean site was shaken at random, by about 0.08 Å an atom, and relaxed again. One such shake can miss an unstable state.", "known_errors": ["Our check against measurements, mostly quoted ones, had only lone atoms in pure metals, with no halogen and only two on a lattice site. It added the interstitials' zero-point energies. For the deepest H's energy against the enthalpy of solution in the bulk, in 14 cases (H), rev-vdW-DF2 was off by a mean 0.11 eV (24% of their mean size), and by 21% in the changes between them, which met our mark. The first figure is 42% in RPBE, 52% in BEEF-vdW and 23% in r²SCAN+rVV10. For the face's state against the deepest, beside the enthalpy of segregation, in 15 cases (C, S, Si and H), rev-vdW-DF2 was off by a mean 0.29 eV (23% of their mean size), and by 56% in the changes between them, which missed our mark. The first figure is 25% in RPBE, 25% in BEEF-vdW and 30% in r²SCAN+rVV10. Those on a lattice site were off by 0.70 eV (50%) and 0.75 eV (79%), against measurements that we had marked beforehand as weak.", "For the barriers against measured ones, most of which are of diffusion in the bulk and were set beside the inner hop's, in 15 cases (C, H, N and O), rev-vdW-DF2 was off by a mean 0.24 eV (18% of their mean size), and by 34% in the changes between them, which missed our mark. The first figure is 17% in RPBE, 19% in BEEF-vdW and 19% in r²SCAN+rVV10.", "In random samples, the differences between a case's states and tops moved by a mean 0.01 eV (1% of their mean size) and at most 0.10 eV, in 174 cases, with two more k-points each way in rev-vdW-DF2. Lone atoms' formation energies then moved by a mean 0.01 eV (1% of their mean size) and at most 0.14 eV, in 171 cases. The Bader charges' grid wasn't tested.", "Our DFT code, a second code with its own datasets, differed on the energies between states and tops by a mean 0.02 eV (1% of their mean size) and at most 0.14 eV, in 122 cases, and in r²SCAN+rVV10 by a mean 0.02 eV (1% of their mean size) and at most 0.15 eV, in 122 cases. It didn't repeat the formation energies.", "On lattice sites, a larger slab moved those differences in rev-vdW-DF2 by a mean 0.11 eV (13% of their mean size) and at most 0.53 eV, in 18 cases, and the formation energies by a mean 0.09 eV (5% of their mean size) and at most 0.59 eV, in 20 cases.", "Between the atoms, a larger slab moved those differences in rev-vdW-DF2 by a mean 0.08 eV (4% of their mean size) and at most 0.37 eV, in 9 cases, and the formation energies by a mean 0.05 eV (4% of their mean size) and at most 0.20 eV, in 9 cases.", "With three times the starts, on the same potential, 1 of 119 states and 1 of 15 tops were new or over 0.05 eV lower."], "states": {"on the face": {"formation_energy_eV": {"from": "BH3 less 3/2 H2, in the gas", "rev-vdW-DF2": -1.1, "RPBE": -0.93, "BEEF-vdW": -0.99, "r²SCAN+rVV10": -1.16, "range": "0.23 eV, 22% of their mean size", "signs": "agree"}, "in_rev-vdW-DF2": {"depth_Å": -1.26, "height_over_the_clean_face's_outermost_atoms_Å": 0.81, "nearest_neighbours_Å": {"Al": [2.11, 2.11, 2.11, 2.11], "Ni": [2.38]}, "bader_charge_e": -2.5, "largest_move_of_a_film_atom_Å": 0.2, "strain_energy_of_the_film_without_its_guests_on_the_structures_mesh_eV": 0.18, "wavenumbers_cm-1": "370 579 583", "it_and_its_neighbours_Å": "B 0.00 0.00 0.81; Al 1.98 0.00 0.06; Al -1.98 0.00 0.06; Al 0.00 1.98 0.07; Al 0.00 -1.98 0.07; Ni 0.00 0.00 -1.57"}}, "shallow": {"formation_energy_eV": {"from": "BH3 less 3/2 H2, in the gas", "rev-vdW-DF2": 0.7, "RPBE": 0.9, "BEEF-vdW": 0.94, "r²SCAN+rVV10": 1.1, "range": "0.40 eV, 44% of their mean size", "signs": "agree"}, "energy_over_that_on_the_face_eV": {"rev-vdW-DF2": 1.8, "RPBE": 1.83, "BEEF-vdW": 1.92, "r²SCAN+rVV10": 2.26, "range": "0.46 eV, 24% of their mean size", "signs": "agree"}, "in_rev-vdW-DF2": {"depth_Å": 1.5, "height_over_the_clean_face's_outermost_atoms_Å": -2.06, "nearest_neighbours_Å": {"Ni": [1.99, 2.17, 2.22], "Al": [2.13, 2.18, 2.33, 2.39, 2.4]}, "bader_charge_e": -1.72, "largest_move_of_a_film_atom_Å": 1.21, "strain_energy_of_the_film_without_its_guests_on_the_structures_mesh_eV": 1.27, "wavenumbers_cm-1": "358 466 584", "it_and_its_neighbours_Å": "B 0.00 0.00 -2.06; Ni -0.58 1.02 -0.45; Al 1.86 0.39 -3.01; Ni -0.30 0.26 -4.19; Al -0.52 -1.91 -2.96; Ni 1.52 -1.56 -1.63; Al -0.56 -1.39 -0.27; Al -2.29 0.26 -2.69; Al -0.37 2.29 -2.66"}}, "deep": {"formation_energy_eV": {"from": "BH3 less 3/2 H2, in the gas", "rev-vdW-DF2": 1.34, "RPBE": 1.51, "BEEF-vdW": 1.58, "r²SCAN+rVV10": 1.76, "range": "0.42 eV, 27% of their mean size", "signs": "agree"}, "energy_over_that_on_the_face_eV": {"rev-vdW-DF2": 2.44, "RPBE": 2.44, "BEEF-vdW": 2.57, "r²SCAN+rVV10": 2.92, "range": "0.48 eV, 19% of their mean size", "signs": "agree"}, "in_rev-vdW-DF2": {"depth_Å": 3.19, "height_over_the_clean_face's_outermost_atoms_Å": -3.51, "nearest_neighbours_Å": {"Ni": [1.91, 1.91, 2.14, 2.14], "Al": [2.09, 2.09]}, "bader_charge_e": -1.11, "largest_move_of_a_film_atom_Å": 0.51, "strain_energy_of_the_film_without_its_guests_on_the_structures_mesh_eV": 1.72, "wavenumbers_cm-1": "417 602 656", "it_and_its_neighbours_Å": "B 0.00 0.00 -3.51; Ni -1.22 1.22 -4.33; Ni 1.22 -1.22 -4.33; Al -1.35 -1.35 -2.67; Al 1.35 1.35 -2.67; Ni -0.90 0.89 -1.79; Ni 0.90 -0.90 -1.79"}}}, "barriers": {"rates": "By transition-state theory for one atom, at kT/h over the highest in free energy of the top and the two states, with no tunnelling or count of equivalent paths. Only that atom vibrates, harmonically and as in rev-vdW-DF2, with modes under 50 cm⁻¹ raised to that. At a top it has the two modes across its own motion.", "°C": [200, 300, 400], "from the face to the shallow state": {"route": "PET-MAD's route has 3 saddles, of which DFT tried the highest 1. DFT tried the tops of 3 routes.", "inward": {"barrier_eV": {"rev-vdW-DF2": 2.16, "RPBE": 2.18, "BEEF-vdW": 2.27, "r²SCAN+rVV10": 2.67, "range": "0.51 eV, 22% of their mean size"}, "rev-vdW-DF2_zero_point_change_to_the_top_eV": -0.03, "rev-vdW-DF2_prefactor_at_300_°C_per_s": "8.1e+12", "log10_rate_constant_per_s": {"rev-vdW-DF2": [-9.9, -5.9, -3.1], "RPBE": [-10.0, -6.0, -3.1], "BEEF-vdW": [-11.1, -6.8, -3.9], "r²SCAN+rVV10": [-15.3, -10.3, -6.8], "range": [5.4, 4.4, 3.7]}}, "outward": {"no_single_barrier_or_rate": "In rev-vdW-DF2 on the structures' mesh, the route passes a minimum 0.82 eV under this state, at a depth of 0.5 Å, from which it has to climb 0.46 eV. That minimum would hold the atom, and the top's height wouldn't give the time that this way takes.", "top_over_this_state_eV": {"rev-vdW-DF2": 0.36, "RPBE": 0.34, "BEEF-vdW": 0.35, "r²SCAN+rVV10": 0.41, "range": "0.07 eV, 19% of their mean size"}}, "top_in_rev-vdW-DF2": {"depth_Å": 1.3, "height_over_the_clean_face's_outermost_atoms_Å": -1.48, "nearest_neighbours_Å": {"Ni": [1.89, 2.14, 2.16], "Al": [2.09, 2.3, 2.32]}, "bader_charge_e": -1.22, "largest_move_of_a_film_atom_Å": 1.5, "strain_energy_of_the_film_without_its_guests_on_the_structures_mesh_eV": 1.72, "wavenumbers_cm-1": "405 678", "it_and_its_neighbours_Å": "B 0.00 0.00 -1.48; Ni -0.91 0.80 -0.03; Al 1.33 0.10 -3.09; Ni 1.11 -1.82 -1.48; Ni 1.13 1.84 -1.37; Al -0.98 -1.59 -0.14; Al 1.36 0.09 0.40"}, "minima_on_its_two_sides_in_rev-vdW-DF2": {"outer": {"is": "with one of the film's atoms moved by over 1.5 Å", "depth_Å": 0.81, "eV_against_the_top_on_the_structures_mesh": -0.91}, "inner": {"is": "shallow", "depth_Å": 1.5, "eV_against_the_top_on_the_structures_mesh": -0.35}}}, "from the shallow state to the deep state": {"route": "PET-MAD's route has 1 saddle. DFT tried the tops of 3 routes.", "inward": {"barrier_eV": {"rev-vdW-DF2": 0.87, "RPBE": 0.84, "BEEF-vdW": 0.88, "r²SCAN+rVV10": 0.93, "range": "0.09 eV, 10% of their mean size"}, "rev-vdW-DF2_zero_point_change_to_the_top_eV": 0.0, "rev-vdW-DF2_prefactor_at_300_°C_per_s": "5.6e+12", "log10_rate_constant_per_s": {"rev-vdW-DF2": [3.5, 5.1, 6.2], "RPBE": [3.8, 5.4, 6.5], "BEEF-vdW": [3.4, 5.1, 6.2], "r²SCAN+rVV10": [2.9, 4.6, 5.8], "range": [0.9, 0.8, 0.7]}}, "outward": {"barrier_eV": {"rev-vdW-DF2": 0.23, "RPBE": 0.23, "BEEF-vdW": 0.23, "r²SCAN+rVV10": 0.27, "range": "0.04 eV, 17% of their mean size"}, "rev-vdW-DF2_zero_point_change_to_the_top_eV": -0.02, "rev-vdW-DF2_prefactor_at_300_°C_per_s": "7.3e+12", "log10_rate_constant_per_s": {"rev-vdW-DF2": [10.5, 11.0, 11.3], "RPBE": [10.6, 11.0, 11.3], "BEEF-vdW": [10.6, 11.0, 11.3], "r²SCAN+rVV10": [10.2, 10.7, 11.0], "range": [0.4, 0.3, 0.3]}}, "top_in_rev-vdW-DF2": {"depth_Å": 2.61, "height_over_the_clean_face's_outermost_atoms_Å": -2.98, "nearest_neighbours_Å": {"Ni": [1.92, 1.98, 1.99, 2.01], "Al": [1.98, 1.99]}, "bader_charge_e": -1.25, "largest_move_of_a_film_atom_Å": 0.55, "strain_energy_of_the_film_without_its_guests_on_the_structures_mesh_eV": 1.49, "wavenumbers_cm-1": "597 786", "it_and_its_neighbours_Å": "B 0.00 0.00 -2.98; Ni 0.91 -0.94 -4.38; Ni 0.77 -0.85 -1.36; Al 1.23 1.54 -2.73; Al -1.54 -1.23 -2.75; Ni -1.03 1.02 -1.61; Ni -1.11 1.09 -4.25"}, "minima_on_its_two_sides_in_rev-vdW-DF2": {"outer": {"is": "shallow", "depth_Å": 1.5, "eV_against_the_top_on_the_structures_mesh": -0.85}, "inner": {"is": "deep", "depth_Å": 3.19, "eV_against_the_top_on_the_structures_mesh": -0.24}}}}, "doubts": ["Some of these results are doubtful; see the notes after them."], "notes_on_the_results": {"doubts": ["The clean slab may be a magnet, as its test with spin gave no usable energy.", "The shallow state has one of the film's atoms 1.2 Å off its site, so its energy includes that rearrangement.", "The shallow state isn't the lowest that was found. A structure with one of the film's atoms moved by over 1.5 Å lies 0.82 eV lower, in rev-vdW-DF2 on the structures' mesh, and such structures weren't sought for themselves.", "The deep state may be a magnet, as its test with spin gave no usable energy.", "The top before the deep state may be a magnet, as its test with spin gave no usable energy.", "The top before the deep state may be too high, as another route couldn't be settled in DFT. Its proposed saddle didn't converge."]}, "run_times": ["rev-vdW-DF2 single points on a crystal at several volumes in VASP (2 atoms): 381 s on 16 vCPUs (AMD EPYC).", "RPBE single points on a crystal at several volumes in VASP (2 atoms): 28 s on 16 vCPUs (AMD EPYC).", "BEEF-vdW single points on a crystal at several volumes in VASP (2 atoms): 385 s on 16 vCPUs (AMD EPYC).", "r²SCAN+rVV10 single points on a crystal at several volumes in VASP (2 atoms): 86 s on 16 vCPUs (AMD EPYC).", "a search with the learned potential PET-MAD, 6 runs (72 to 73 atoms): 17 to 8,383 s each on 16 vCPUs (AMD EPYC, Intel Xeon).", "rev-vdW-DF2 relaxation of a slab in VASP, with the learned potential PET-MAD choosing the steps, 12 runs (72 to 73 atoms): 341 to 2,395 s each on 16 vCPUs (AMD EPYC, Intel Xeon).", "rev-vdW-DF2 single point on a slab in VASP, with Bader's charges by critic2, 6 runs (72 to 73 atoms): 452 to 596 s each on 16 vCPUs (AMD EPYC, Intel Xeon).", "RPBE, BEEF-vdW and r²SCAN+rVV10 single points on a slab in VASP, 6 runs (72 to 73 atoms): 2,121 to 3,446 s each on 16 vCPUs (AMD EPYC, Intel Xeon).", "rev-vdW-DF2 test for spin in VASP (72 atoms): 5,121 s on 16 vCPUs (AMD EPYC).", "rev-vdW-DF2 test for spin, force constants of a guest, and single point without it in VASP, 5 runs (73 atoms): 2,083 to 6,864 s each on 16 vCPUs (AMD EPYC, Intel Xeon).", "rev-vdW-DF2 search for a saddle in VASP, with the learned potential PET-MAD choosing the steps, 7 runs (73 atoms): 912 to 1,739 s each on 16 vCPUs (AMD EPYC, Intel Xeon).", "rev-vdW-DF2 relaxations from a saddle's two sides in VASP, with the learned potential PET-MAD choosing the steps, 2 runs (73 atoms): 3,594 to 3,672 s each on 16 vCPUs (AMD EPYC, Intel Xeon).", "rev-vdW-DF2 band between two minima in VASP, with the learned potential PET-MAD choosing the steps (73 atoms): 9,113 s on 32 vCPUs (Intel Xeon).", "rev-vdW-DF2 relaxation of a molecule, and its single points in four functionals, in VASP, 2 runs (2 to 4 atoms): 132 to 462 s each on 16 vCPUs (AMD EPYC)."]}